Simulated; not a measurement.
{"formula": "Cd2TeSe", "space_group": "I-42d", "property": "phonon spectrum", "method": {"name": "harmonic phonons by finite displacements in r²SCAN+rVV10", "program": "The DFT code for the forces and phonopy 4.13 for the interpolation, with our own scripts for the force constants and sums", "known_error": "In our tests of r²SCAN on insulators without moments, the highest optical frequency at Γ, without any longitudinal shift, was typically 1.3% from the measured one (91 crystals) and the entropy at 298 K 1.2% (62), with nine in ten within about 6 and 4%, but one soft polar mode was 30% too low."}, "notes": ["The force constants are from frozen waves at 4 distinct wavevectors, on a superlattice that is at least 12 Å across.", "The LO–TO splitting is from Born charges and ε∞ found by perturbation theory with r²SCAN.", "The optical frequencies at Γ are without the shift of the longitudinal modes.", "The sums over the modes are given whether or not the crystal survives to each temperature, and leave out anharmonicity and thermal expansion.", "An instability between the calculated wavevectors could be missed, as could a weak one to a uniform strain.", "The Debye temperature is that of a Debye spectrum with the same mean frequency, and can lie far from the usual one, which rests on the sound waves.", "The dispersion's lines are in the reciprocal axes of the conventional cell, and run from Γ up to the wave that doubles the primitive cell. A point with * is interpolated, which is least sure for the lowest branches, and can make a real mode imaginary. At ζ = 0 the longitudinal modes have their shift for that direction.", "Wavevectors q are in the reciprocal axes of the conventional cell.", "The values leave out spin–orbit coupling.", "The remaining notes are on the crystal's structure and ground state.", "Without spin–orbit coupling, a narrow gap in r²SCAN+rVV10 of a compound of Sb, Te, Hg or Tl can be too wide as well as too narrow.", "With spin–orbit coupling a gap in r²SCAN+rVV10 is usually too narrow, so it needn't be nearer the real one than the gap without."], "structure": {"cell": {"a": 6.308, "c": 12.609}, "sites": [["Cd", "8d", 0.2721, 0.25, 0.125], ["Te", "4a", 0, 0, 0], ["Se", "4b", 0, 0, 0.5]], "relaxed_in": "r²SCAN+rVV10", "starting_structure": "a calculated one from the Alexandria database"}, "values": {"has_imaginary_modes": false, "highest_frequency_cm-1": 197, "optical_frequencies_at_gamma_cm-1": [35, 35, 46, 46, 54, 54, 122, 124, 137, 137, 138, 143, 143, 149, 149, 167, 167, 177, 178, 184, 184], "highest_longitudinal_frequency_at_gamma_cm-1": 197, "frequencies_at_zone_boundary_cm-1": {"q = (1/2, 1/2, 0)": [29, 29, 29, 29, 34, 34, 51, 51, 101, 101, 115, 115, 144, 144, 149, 149, 150, 150, 174, 174, 176, 176, 184, 184], "q = (0, 0, 1)": [32, 32, 35, 35, 36, 36, 38, 38, 82, 82, 135, 135, 143, 143, 146, 146, 154, 154, 169, 169, 179, 179, 189, 189], "q = (1/2, 0, 1/2)": [33, 34, 40, 41, 43, 43, 53, 55, 85, 89, 112, 117, 141, 144, 146, 146, 150, 158, 171, 173, 182, 182, 185, 188]}, "dispersion_cm-1": {"(ζ, 0, 0)": {"ζ = 0": [0, 0, 0, 35, 35, 46, 46, 54, 54, 122, 124, 137, 138, 139, 143, 143, 149, 156, 167, 177, 178, 178, 184, 195], "ζ = 1/4*": [20, 25, 38, 39, 41, 44, 46, 52, 53, 115, 116, 131, 140, 142, 143, 145, 150, 156, 169, 176, 177, 181, 185, 193], "ζ = 1/2*": [32, 34, 37, 39, 41, 49, 52, 54, 79, 100, 101, 125, 137, 144, 145, 149, 152, 156, 174, 174, 178, 184, 185, 187], "ζ = 3/4*": [32, 35, 36, 40, 40, 42, 43, 46, 86, 86, 113, 130, 140, 146, 147, 149, 152, 156, 171, 176, 178, 179, 187, 187], "ζ = 1": [32, 32, 35, 35, 36, 36, 38, 38, 82, 82, 135, 135, 143, 143, 146, 146, 154, 154, 169, 169, 179, 179, 189, 189]}, "(ζ, ζ, 0)": {"ζ = 0": [0, 0, 0, 35, 35, 46, 46, 54, 54, 122, 124, 137, 138, 139, 143, 143, 149, 156, 167, 177, 178, 178, 184, 195], "ζ = 1/8*": [13, 19, 30, 36, 41, 44, 45, 52, 53, 119, 120, 134, 140, 142, 143, 143, 149, 155, 168, 177, 178, 179, 184, 194], "ζ = 1/4*": [23, 34, 36, 38, 41, 47, 48, 48, 59, 114, 115, 127, 139, 144, 146, 146, 149, 154, 170, 177, 178, 179, 185, 191], "ζ = 3/8*": [29, 31, 32, 37, 37, 39, 48, 50, 82, 114, 114, 116, 142, 144, 148, 149, 149, 152, 171, 175, 177, 177, 185, 186], "ζ = 1/2": [29, 29, 29, 29, 34, 34, 51, 51, 101, 101, 115, 115, 144, 144, 149, 149, 150, 150, 174, 174, 176, 176, 184, 184]}, "(0, 0, ζ)": {"ζ = 0": [0, 0, 0, 35, 35, 46, 46, 54, 54, 122, 124, 137, 137, 138, 143, 149, 149, 155, 167, 167, 177, 184, 184, 197], "ζ = 1/4*": [9, 9, 22, 36, 36, 45, 45, 50, 52, 122, 126, 130, 137, 137, 148, 149, 149, 155, 167, 167, 178, 184, 184, 197], "ζ = 1/2*": [18, 18, 38, 38, 40, 42, 42, 45, 48, 114, 129, 131, 139, 139, 148, 148, 152, 155, 167, 167, 181, 182, 182, 195], "ζ = 3/4*": [27, 27, 36, 36, 36, 40, 40, 41, 63, 99, 132, 134, 141, 141, 147, 147, 154, 154, 168, 168, 180, 180, 185, 193], "ζ = 1": [32, 32, 35, 35, 36, 36, 38, 38, 82, 82, 135, 135, 143, 143, 146, 146, 154, 154, 169, 169, 179, 179, 189, 189]}}, "density_of_states": {"bin_width_cm-1": 10, "percent_of_modes": [0, 1, 4, 15, 11, 4, 1, 1, 1, 2, 3, 5, 3, 1, 17, 7, 1, 12, 11, 1]}, "mean_frequency_cm-1": 112, "mean_frequency_by_element_cm-1": {"Cd": 97, "Te": 109, "Se": 146}, "debye_temperature_of_the_mean_frequency_K": 215, "widest_gap_cm-1": 9, "branch_groups": [{"branches": 18, "range_cm-1": [0, 158], "kinetic_energy_percent": {"Cd": 58, "Te": 33}}, {"branches": 6, "range_cm-1": [167, 197], "kinetic_energy_percent": {"Se": 70, "Cd": 27}}], "zero_point_energy_meV_per_atom": 20.8, "vibrational_free_energy_meV_per_atom": {"50 K": 19, "100 K": 11, "200 K": -19, "298 K": -61, "600 K": -233, "1000 K": -521}, "vibrational_entropy_J_per_K_mol_atoms": {"50 K": 9.7, "100 K": 20.8, "200 K": 35.9, "298 K": 45.4, "600 K": 62.6, "1000 K": 75.2}, "isochoric_heat_capacity_J_per_K_mol_atoms": {"50 K": 12.2, "100 K": 19.6, "200 K": 23.3, "298 K": 24.2, "600 K": 24.8, "1000 K": 24.9}, "isochoric_specific_heat_at_298_K_J_per_g_K": 0.224, "mean_on_site_force_constant_N_per_m": {"Cd": 82, "Te": 109, "Se": 114}, "rms_displacement_along_one_axis_at_298_K_Å": {"Cd": 0.154, "Te": 0.133, "Se": 0.131}, "rms_displacement_along_one_axis_at_0_K_Å": {"Cd": 0.049, "Te": 0.043, "Se": 0.046}, "rms_displacement_by_axis_at_298_K_Å": {"Cd": {"c": 0.152, "perpendicular to c": 0.154}, "Te": {"c": 0.133, "perpendicular to c": 0.133}, "Se": {"c": 0.128, "perpendicular to c": 0.133}}}, "measured": ["Measured on CdSe0.5Te0.5 (alloy, wurtzite, P63mc): zone-centre LO phonon 157 cm⁻¹ (single crystal, 300 K, CdTe-like mode, average of A1 and E1, far-infrared reflectivity)."], "ground_state": {"method": "r²SCAN+rVV10", "program": "dft", "energy_above_hull_meV_per_atom": 7, "magnetic_order": "none"}, "notes_on_the_results": {"notes": ["The zone's boundary is listed only where a wave doubles the cell. The softest mode there has 57% of its kinetic energy on Cd, 31% on Te and 12% on Se."]}, "run_times": {"this_property": ["r²SCAN+rVV10 single point (8 atoms, 128 k-points): 17 s on 4 vCPUs (AMD EPYC).", "r²SCAN+rVV10 single point, 30 runs: from 9 s (8 atoms, 128 k-points) to 27 s (16 atoms, 64 k-points) on 16 vCPUs (AMD EPYC), summing to 10 min.", "r²SCAN DFPT permittivity and Born charges with their ground state (8 atoms, 5×5×5 k-mesh, 7×7×7 k-mesh for the density and further k-points of its own for the field's response): 1.8 min on 16 vCPUs (AMD EPYC).", "phonopy, phonon spectrum and thermal properties from given force constants (8 atoms): 2 s on 4 vCPUs (AMD EPYC).", "phonopy, phonon density of states from given force constants (8 atoms): 1 s on 4 vCPUs (Intel Xeon).", "phonopy, phonon dispersion from given force constants (8 atoms): 1 s on 4 vCPUs (Intel Xeon).", "Together these used 3.2 vCPU-hours."]}}